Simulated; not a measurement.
{"formula": "Li2BeF4", "space_group": "R-3", "property": "relaxed structure and ground state", "method": {"name": "revPBE", "program": "dft", "in_general": "The crystal is relaxed with density functional theory in a plane-wave PAW code, using revPBE, a GGA functional, with spin. DFT starts from a learned potential's guess (PET-MAD or PET-OMat) where that lies near the starting structure, and from the starting structure too where the guess goes far. A few collinear magnetic orders are tried wherever a moment survives, and the relaxation keeps the starting symmetry unless such an order lowers it. All this is at 0 K, for perfectly ordered crystals, without zero-point energy, spin–orbit coupling, a Hubbard U or long-range dispersion forces."}, "values": {"volume_Å3_per_atom": 11.85, "density_g_per_cm3": 1.98, "formation_energy_eV_per_atom": -3.028, "band_gap_eV": 7.75, "least_direct_gap_eV": 7.75, "magnetic_order": "none"}, "structure": {"cell": {"a": 13.718, "c": 9.159}, "sites": [["Li", "18f", 0.0113, 0.2063, 0.0842], ["Li", "18f", 0.0195, 0.2131, 0.4179], ["Be", "18f", 0.0121, 0.2088, 0.7509], ["F", "18f", 0.0037, 0.3198, 0.75], ["F", "18f", 0.0723, 0.2034, 0.8952], ["F", "18f", 0.0775, 0.2056, 0.6091], ["F", "18f", 0.1034, 0.2151, 0.2498]], "relaxed_in": "revPBE", "starting_structure": "a measured one from the Crystallography Open Database", "before_relaxation": {"space_group": "R-3", "cell": {"a": 13.29, "c": 8.91}, "sites": [["Li", "18f", 0.0163, 0.2073, 0.0849], ["Li", "18f", 0.0215, 0.2154, 0.4184], ["Be", "18f", 0.0155, 0.2117, 0.7507], ["F", "18f", 0.0059, 0.3232, 0.7514], ["F", "18f", 0.075, 0.2035, 0.8959], ["F", "18f", 0.0818, 0.2092, 0.6077], ["F", "18f", 0.1058, 0.2163, 0.2519]]}}, "measured": ["Measured at an unlisted temperature: a = 13.290 Å and c = 8.910 Å (Burns and Gordon, Acta Crystallographica 20, 135, 1966; COD 2310361). The relaxed volume is 9.5% larger. In the measured cell, the relaxed fractional coordinates put every atom within 0.07 Å of its measured place."], "notes_on_the_results": {"notes": ["Relaxed Li₂BeF₄: space group R-3, 42 atoms in the primitive cell, 11.85 Å³ per atom, 1.98 g/cm³", "Neighbours: Li1 and Li2 have 4 F at 1.91 to 1.96 Å [LiF₄ tetrahedron, angles 104 to 118°]. Be has 4 F (2 at 1.58 and 2 at 1.59 Å) [BeF₄ tetrahedron]. F1, F2, F3 and F4 have 1 Be at 1.58 to 1.59 Å and 2 Li at 1.91 to 1.96 Å. The shortest Li–Be distance is 3.05 Å and Li–Li 3.06 Å.", "Formation energy: −3.028 eV per atom, from bcc Li (space group Im-3m), hcp Be (space group P6_3/mmc) and F₂ molecules.", "Magnetism: no moments survive from a start with parallel spins.", "Band gap (revPBE): 7.75 eV, direct, at Γ. The valence bands are as high at a point near k = (0.07, 0, 0.27), to within 0.01 eV. Here k is in the reciprocal axes of the conventional cell."]}, "run_times": {"this_calculation": ["The learned potential PET-MAD, first guess at the structure, which DFT may not use (42 atoms): 11 s on 4 vCPUs (AMD EPYC).", "revPBE single point (42 atoms, 3×3×3 k-mesh, spin-polarised): 13 s on 4 vCPUs (AMD EPYC).", "revPBE single point (42 atoms, 100 k-points): 10 s on 16 vCPUs (AMD EPYC).", "revPBE relaxation (42 atoms, 3×3×3 k-mesh, 6 steps): 16 s on 16 vCPUs (Intel Xeon).", "revPBE single point with band energies, 2 runs (42 atoms, 3×3×3 k-mesh): 5 s (bands at 22 k-points) and 16 s (bands at 48 k-points) on 16 vCPUs (AMD EPYC).", "Together these used 14 vCPU-minutes."]}}